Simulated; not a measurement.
{"formula": "Cd2ZnSe2S", "space_group": "Cmc2_1", "property": "Pockels effect", "method": {"name": "r²SCAN perturbation theory for χ⁽²⁾, the Raman tensors and the Born charges, and r²SCAN+rVV10 finite displacements for the vibrations at Γ, in a clamped cell at 0 K and at low optical frequency", "program": "The DFT code, with our own scripts for combining those by Veithen, Gonze and Ghosez's formula", "known_error": "In our tests on three crystals whose gaps in r²SCAN are under 1.5 eV, CdSe's r was 0.9 times the measured one, GaAs's 1.4 times, and CuCl's had the wrong sign."}, "notes": ["r is in Voigt's notation, with x, y and z along a, b and c. Symmetry gives the entries that aren't listed, and all change sign in the inverted crystal.", "Each largest value is over all polarisations of the light and directions of the field. The field's sense, which isn't given, is the one that makes r positive, and its parts' signs follow that.", "A field E changes the refractive index n by −n³rE/2.", "The remaining notes are on the crystal's structure and ground state.", "The gap in r²SCAN+rVV10 is typically 20 to 30% too narrow, by our tests."], "structure": {"cell": {"a": 12.505, "b": 7.166, "c": 6.708}, "sites": [["Cd", "8b", 0.1588, 0.1754, 0], ["Zn", "4a", 0, 0.3515, 0.4833], ["Se", "8b", 0.1557, 0.1793, 0.6059], ["S", "4a", 0, 0.3563, 0.1348]], "relaxed_in": "r²SCAN+rVV10", "starting_structure": "a calculated one from the Alexandria database"}, "values": {"largest_r_pm_per_V": 2.83, "largest_n3r_pm_per_V": 42.3, "largest_n3r_over_the_permittivity_along_the_field_pm_per_V": 4.34, "of_the_largest_r": {"light_polarised": "along c", "field": "along c", "electrons_part_pm_per_V": 2.11, "ions_part_pm_per_V": 0.73, "clamped_permittivity_along_the_field": 9.75, "vibrations_that_give_most": [{"frequency_cm-1": 276, "part_pm_per_V": 0.25, "kinetic_energy": "86% on S"}, {"frequency_cm-1": 171, "part_pm_per_V": 0.18, "kinetic_energy": "62% on Se and 32% on Cd"}, {"frequency_cm-1": 309, "part_pm_per_V": 0.17, "kinetic_energy": "81% on S and 17% on Zn"}]}, "r_pm_per_V": {"r33": 2.83, "r23": -1.61, "r13": -1.52, "r42": -1.47, "r51": -1.34}, "electrons_parts_pm_per_V": {"r33": 2.11, "r23": -1.04, "r13": -0.97, "r42": -1.04, "r51": -0.98}, "ions_parts_pm_per_V": {"r33": 0.73, "r23": -0.57, "r13": -0.55, "r42": -0.44, "r51": -0.36}, "refractive_indices_for_light_polarised": {"along a": 2.473, "along b": 2.454, "along c": 2.461}}, "ground_state": {"method": "r²SCAN+rVV10", "program": "dft", "energy_above_hull_meV_per_atom": 22, "magnetic_order": "none"}, "notes_on_the_results": {"notes": ["The electrons' response keeps r²SCAN's own gap, which is about 1.5 eV on its k-mesh, though a mesh can miss the band edges. The cell is clamped, as above its acoustic resonances, so the part that a piezoelectric strain adds is left out.", "The product n³r is largest for about the same light and field as r.", "The ratio of n³r to the clamped permittivity along the field is largest for about the same light and field as r."]}, "run_times": {"this_property": ["r²SCAN DFPT Raman tensors and χ⁽²⁾ with their ground state (12 atoms, 4×4×4 k-mesh, 7×7×7 k-mesh for the density and further k-points of its own for the field's response): 12 min on 16 vCPUs (AMD EPYC).", "r²SCAN+rVV10 finite-difference Γ-point phonons with their ground state (12 atoms, 96 k-points): 8.4 min on 4 vCPUs (Intel Xeon 6975P-C).", "r²SCAN DFPT permittivity and Born charges with their ground state (12 atoms, 96 k-points, further k-points of its own for the field's response): 3.4 min on 4 vCPUs (Intel Xeon 6975P-C).", "Together these used 4.1 vCPU-hours."]}}